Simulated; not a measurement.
{"formula": "CsCdAuS2", "space_group": "Cmme", "property": "an insulator's gap by self-consistent GW, with excitons in the screening", "method": {"name": "QSGW with the vertex, starting from the crystal as relaxed in r²SCAN+rVV10", "program": "VASP 6.6.1; our DFT code", "as_run": ["QSGW with the vertex, by VASP on top of our DFT code's G₀W₀, on the structure that r²SCAN+rVV10 relaxed in our DFT code, without spin–orbit coupling or phonons. Starting from HSE06, the levels and orbitals are iterated in both G and the screening, first plainly and then with the attraction between electrons and holes in the screening."], "by_quantity": ["band gap, least direct gap: QSGW with the vertex"], "in_general": "Quasiparticle self-consistent GW, with a vertex that adds the attraction between electrons and holes to its screening, and so removes most of plain QSGW's excess. A like method missed measured gaps by 0.3 eV on average over 101 crystals (Großmann and colleagues, 2025). Spin–orbit coupling and phonons, which both narrow gaps, are left out. Our DFT code calculates the first step and VASP the further cycles. Our own scripts extrapolate the first step in plane waves and k-points, add the cycles' change, corrected for their coarse mesh, and interpolate onto denser bands.", "caveats": ["The vertex's step is from 8 k-points, with 44 filled bands and 28 empty ones. The numerical error is about ±0.27 eV, its largest part from the vertex's bands and cycles."]}, "notes": ["QSGW with the vertex, by VASP on top of our DFT code's G₀W₀, on the structure that r²SCAN+rVV10 relaxed in our DFT code, without spin–orbit coupling or phonons. Starting from HSE06, the levels and orbitals are iterated in both G and the screening, first plainly and then with the attraction between electrons and holes in the screening.", "The attraction between electrons and holes makes the electrons screen more strongly, and that is what narrows the gap."], "structure": {"cell": {"a": 6.532, "b": 13.949, "c": 6.056}, "sites": [["Cs", "4g", 0, 0.25, 0.2713], ["Cd", "4a", 0.25, 0, 0], ["Au", "4d", 0, 0, 0.5], ["S", "8m", 0, 0.1103, 0.7869]], "relaxed_in": "r²SCAN+rVV10", "starting_structure": "a measured one from the Crystallography Open Database"}, "values": {"band_gap_by_QSGW_with_the_vertex_in_eV": 3.94, "least_direct_gap_by_QSGW_with_the_vertex_in_eV": 4.27}, "notes_on_the_results": {"notes": ["Band gap by QSGW with the vertex: 3.94 eV, indirect, from the zone-boundary point k = (0, 0, 0.5) to a point near k = (0, 0, 0.11). The least direct gap is 4.27 eV, at a point near k = (0, 0, 0.13). Here k is in the reciprocal axes of the conventional cell.", "Between the two edge states HSE06 gives a gap of 3.10 eV, one step of GW from it gives 3.81, QSGW gives 4.23 and QSGW with the vertex gives 3.94.", "Spin–orbit coupling narrows r²SCAN's gap by 0.14 eV, which isn't included."], "on_the_method": {"uncertainty_of_the_calculation": {"band gap": "0.27 eV"}}}, "run_times": {"this_calculation": ["Our DFT code, G₀W₀@HSE06 quasiparticle energies with their ground state (10 atoms, 8 k-points, 686 bands, 100 eV screening cutoff): 2.2 min on 4 vCPUs (Intel Xeon).", "Our DFT code, G₀W₀@HSE06 quasiparticle energies with their ground state (10 atoms, 24 k-points, 686 bands, 100 eV screening cutoff): 33 s on 16 vCPUs (AMD EPYC).", "Our DFT code, G₀W₀@r²SCAN quasiparticle energies with their ground state, 2 runs (10 atoms, 6 k-points): 27 s (686 bands, 100 eV screening cutoff) and 72 s (734 bands, 105 eV screening cutoff) on 4 vCPUs (Intel Xeon).", "Our DFT code, G₀W₀@r²SCAN quasiparticle energies with their ground state (10 atoms, 6 k-points, 1,388 bands, 165 eV screening cutoff): 26 s on 16 vCPUs (AMD EPYC).", "Our DFT code, G₀W₀@r²SCAN quasiparticle energies with their ground state (10 atoms, 6 k-points, 2,686 bands, 260 eV screening cutoff): 43 s on 60 vCPUs (AMD EPYC).", "Our DFT code, r²SCAN+rVV10 single point with band energies (10 atoms, 36 k-points, bands at 7 k-points): 12 s on 4 vCPUs (Intel Xeon).", "Our DFT code, r²SCAN single point, 2 runs (10 atoms): 12 s (36 k-points) and 30 s (144 k-points) on 4 vCPUs (Intel Xeon).", "Our DFT code, r²SCAN single point with band energies, 4 runs (10 atoms, 36 k-points): from 7 s (bands at 1 k-point) to 35 s (bands at 64 k-points) on 4 vCPUs (Intel Xeon), summing to 73 s.", "Our DFT code, r²SCAN+SOC single point with band energies (10 atoms, 36 k-points, with a search for the band edges over many further k-points): 11 s on 16 vCPUs (AMD EPYC)."]}}